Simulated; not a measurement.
{"formula": "Ca2InN2", "space_group": "C2/m", "property": "electric field gradients and quadrupole couplings", "method": {"name": "r²SCAN", "program": "dft", "known_error": "In our tests on 74 crystals, none a known magnet or with a U, 83 quadrupole couplings lay typically 10% from the measured ones, but small ones can be far off, and in four salts with nearly degenerate d orbitals Fe's Mössbauer splittings were mostly 1.6 to 3 times too large."}, "notes": ["The gradients are for atoms at rest. Vzz is the tensor's principal value of largest size. A coupling is the size of eQVzz/h, for the isotope's tabulated quadrupole moment Q (Stone, IAEA, INDC(NDS)-0833, 2021). A site's number counts its element's sites in the structure's order.", "Spin–orbit coupling is left out, which can move the gradients at and beside In. In our tests it moved some heavy elements' by next to nothing, and Bi's in Bi₂Se₃ by over half.", "The gradients are those of the magnetic state, whose order, uneven filling of the orbitals or slight distortion can give a site a gradient or an asymmetry that the structure's symmetry forbids. Where it makes a site's atoms differ, the largest is given. An NQR line leaves out the hyperfine field of that order, which would split it."], "caution": "Some of these results are doubtful; see the notes after them.", "values": {"sites": {"Ca1": {"Vzz_1e21_V_per_m2": -3.53, "asymmetry": 0.73, "isotope": "43Ca", "quadrupole_coupling_size_MHz": 3.48, "highest_NQR_line_MHz": 0.704}, "Ca2": {"Vzz_1e21_V_per_m2": 3.74, "asymmetry": 0.94, "isotope": "43Ca", "quadrupole_coupling_size_MHz": 3.69, "highest_NQR_line_MHz": 0.715}, "In": {"Vzz_1e21_V_per_m2": -20.6, "asymmetry": 0.57, "Vzz_axis": "towards a neighbouring N", "isotope": "115In", "quadrupole_coupling_size_MHz": 384, "highest_NQR_line_MHz": 62.3}, "N1": {"Vzz_1e21_V_per_m2": 6.39, "asymmetry": 0.18, "isotope": "14N", "quadrupole_coupling_size_MHz": 3.16, "highest_NQR_line_MHz": 2.51}, "N2": {"Vzz_1e21_V_per_m2": 3.91, "asymmetry": 0.86, "isotope": "14N", "quadrupole_coupling_size_MHz": 1.93, "highest_NQR_line_MHz": 1.87}}}, "structure": {"cell": {"a": 11.209, "b": 4.973, "c": 6.895, "beta": 114.93}, "sites": [["Ca", "4i", 0.0174, 0, 0.2419], ["Ca", "4i", 0.334, 0, 0.9225], ["In", "4i", 0.3474, 0, 0.3927], ["N", "4i", 0.1747, 0, 0.0976], ["N", "4i", 0.489, 0, 0.7238]], "relaxed_in": "r²SCAN", "starting_structure": "a calculated one from the Alexandria database"}, "ground_state": {"method": "r²SCAN", "program": "dft", "energy_above_hull_meV_per_atom": 111, "magnetic_order": "antiferromagnetic"}, "notes_on_the_results": {"notes": ["By Löwdin's projections, In's p orbital along the axis of Vzz holds 0.52 electrons, and the two across it 0.60 each on average. These counts move charge from anions to cations, so they compare only between sites with like neighbours, and to about 0.03 electron. In our tests an imbalance of under 0.2 electron followed the gradient poorly.", "At Ca1, Ca2, N1 and N2, a coarser mesh of k-points may change the gradient by up to a quarter, or by 0.04 × 10²¹ V/m² where it is small.", "Where the asymmetry is near 1, Vzz's sign and axis say little.", "The remaining notes are on the crystal's structure and ground state.", "Each spin is spread over several atoms or lies between them. The spin density's absolute value adds up to 0.60 μB per formula unit, and the moments within atomic spheres, without their signs, to 0.08. The state that counts as parallel spins has a net moment of 0.40 μB per formula unit. DFT often gives a metal weak moments that the real one lacks, so this one's may not be real.", "In its magnetic order, a distortion strains the crystal by up to 0.3% and shifts atoms by up to 0.08 Å, which is averaged out in the structure that is given.", "The ground state's bands, in r²SCAN, touch or overlap only slightly, and that functional can close a real gap."]}, "run_times": {"this_property": ["r²SCAN single point with electric field gradients, 2 runs (20 atoms, spin-polarised): 2.5 min (280 k-points) and 5.1 min (648 k-points) on 16 vCPUs (Intel Xeon).", "r²SCAN single point (20 atoms, 288 k-points, spin-polarised): 4.2 min on 16 vCPUs (Intel Xeon).", "Together these used 3.1 vCPU-hours."]}}